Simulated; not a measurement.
{"formula": "Ca3NpPu2N6", "space_group": "C2/m", "property": "band gap", "method": {"name": "HSE06, without phonons or spin–orbit coupling", "program": "dft", "known_error": "We have no test on such magnets, and in our tests on four magnetic dioxides of actinides HSE06 missed the measured gap by 0.3 eV on average."}, "notes": ["HSE06 with spin–orbit coupling isn't set up here for magnets.", "Spin–orbit coupling, which is left out, splits a partly filled f shell, and may change this gap markedly.", "Coordinates of k are in the reciprocal axes of the conventional cell.", "The remaining notes are on the crystal's structure and ground state.", "A partly filled 5f shell has several states in r²SCAN, and a calculation can end in one that is up to 0.1 eV per atom above the lowest, with another gap and another ranking of the magnetic orders. In our tests, r²SCAN's volumes for metals with moments on uranium, plutonium or americium ran from 6% too small to 15% too large.", "The ground state's moments on neptunium and plutonium are the spins alone, without the orbital moments that spin–orbit coupling brings. The real moments on neptunium and plutonium, and their order, may be quite different, and in many such metals they vanish.", "DFT can miss strong correlation in the 5f bands of neptunium and plutonium, so the real states at the Fermi level may be quite different.", "r²SCAN can give a metal moments that are too large, or that the real one lacks, and can choose the wrong order."], "caution": "The crystal's structure or ground state is in some doubt; see the notes after the results.", "structure": {"cell": {"a": 6.064, "b": 10.538, "c": 6.008, "beta": 108.94}, "sites": [["Ca", "2a", 0, 0, 0], ["Ca", "4g", 0, 0.333, 0], ["Np", "2d", 0, 0.5, 0.5], ["Pu", "4h", 0, 0.1669, 0.5], ["N", "4i", 0.2593, 0, 0.7173], ["N", "8j", 0.2387, 0.3359, 0.7196]], "relaxed_in": "r²SCAN", "starting_structure": "a calculated one from the Alexandria database"}, "values": {"band_gap_eV": 0.97, "gap_type": "direct", "valence_top_at": "zone-boundary point k = (0, 1, 0)", "conduction_bottom_at": "zone-boundary point k = (0, 1, 0)", "least_direct_gap_eV": 0.97, "band_gap_with_spin_orbit_eV": null}, "ground_state": {"method": "r²SCAN", "program": "dft", "energy_above_hull_meV_per_atom": 0, "band_gap_eV": 0.0, "band_gap_with_spin_orbit_eV": 0.0, "magnetic_order": "ferromagnetic", "kind_of_order_is_decided_in_this_method": false}, "notes_on_the_results": {"notes": ["Both edges belong to the majority spin.", "The structure was relaxed as a metal's, since r²SCAN leaves it no gap.", "The remaining notes are on the crystal's structure and ground state.", "The magnetic order is undecided, since the states that were compared may fill their orbitals differently.", "The ground state's bands, in r²SCAN, touch or overlap only slightly, and that functional can close a real gap.", "Spin–orbit coupling takes the ground state's density of states at the Fermi level from 0.10 to 0.50 per eV per atom."]}, "run_times": {"this_property": ["HSE06 single point with band energies, 3 runs (12 atoms, 100 k-points, spin-polarised): from 21 min (bands at 8 k-points) to 37 min (bands at 5 k-points) on 16 vCPUs (Intel Xeon), summing to 90 min.", "PBEsol+U single point, 2 runs (12 atoms, 18 k-points, spin-polarised): 25 to 30 s each on 4 vCPUs (Intel Xeon).", "PBEsol+U search for the lowest filling of the orbitals (12 atoms, 18 k-points, spin-polarised, light settings): 82 s on 4 vCPUs (Intel Xeon).", "Together these used 24 vCPU-hours."]}}